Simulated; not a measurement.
{"material": "monolayer TiS₃ on Cu(100)", "family": "contacts to monolayer semiconductors", "design": {"channel": "TiS3", "contact": "Cu", "face": "(100)"}, "system": "monolayer TiS₃ on Cu(100)", "channel": "TiS₃", "contact": "Cu", "contact_structure": "fcc", "contact_face": "(100)", "method": "One unstrained sheet on a slab of the contact, relaxed in r²SCAN+rVV10 by our DFT code, with 0.1 eV of Gaussian smearing, from a structure that the learned potential PET-MAD had chosen and relaxed. The free sheet's HSE06 band edges, with spin–orbit shifts from r²SCAN in VASP, are placed by the electrostatic potential at the sheet's innermost atoms. The values are the cells' weighted mean.", "check_against_measurements": {"summary": "Against published spectra of 18 monolayers on clean conductors (such as those of Bruix et al.), hole barriers were 0.20 eV off (root mean square, and 0.64 at worst), and the change from one channel to another 0.13 eV off, while three monolayer transistors' electron barriers (Xing et al. and Liu et al.) were 0.16 to 0.63 eV under the calculated ones. The change from one contact to another is much less sure: in those spectra it was 0.23 eV off, no better than predicting no change (0.20), and in devices, mostly of thicker flakes that were calculated as one sheet, it was 0.34 eV off against 0.42, a gain that rests on one laboratory's series, with only 5 of 14 large calculated changes measured at half their size or more. One more measured contact gave no result, as its relaxation didn't settle. A later comparison, with one spectrum each of MoSSe, WSSe, PtTe₂, phosphorene, arsenene and PbI₂ (such as that of Sakano et al.), was worse: their hole barriers were 0.38 eV off (0.73 for phosphorene), and a change of channel 0.41 eV, against 0.73 for predicting none. Beyond those, only the dichalcogenides of Mo and W, PtSe₂, InSe and GaSe were compared. The other properties, the metallic compounds and most of the other contacts weren't.", "properties": {"electron barrier": {"bar": "missed, with an error of 0.23 eV in a change of contact in spectra, against 0.20 for predicting no change, though it met the bar in devices and, over all the spectra, for a change of channel", "least_change_taken_as_resolved": "0.45 eV"}, "hole barrier": {"bar": "missed, with an error of 0.23 eV in a change of contact in spectra, against 0.20 for predicting no change, though it met the bar in devices and, over all the spectra, for a change of channel", "least_change_taken_as_resolved": "0.45 eV"}}, "failed": {"a barrier's change between two contacts, against spectra": "an error in a change of 0.23 eV, against a bar of 0.40 and 0.20 for predicting no change, though it beat that against devices"}}, "limits": "This is an ideal, clean and static contact to an undoped sheet, unlike a metal that is evaporated straight onto one. The free sheet's edges are moved rigidly, which leaves out the contact's screening of the gap and the mixing of their states. Barriers read from transistors can be far lower. Only pure Fe, Co and Ni have spin, and no charge density wave is looked for, though a contact's free top layer can relax into one. The sheet can shift one thin slab's work function by up to about 0.3 eV.", "caution": "Some of these results are doubtful; see the notes after them.", "definitions": "The electron barrier is the sheet's conduction edge less the Fermi level, and the hole barrier the Fermi level less its valence edge. The spacing is between the two facing planes of atoms. The work of separation parts the two without letting either relax.", "free_sheet": {"structure": "ZrSe₃ type", "lattice_A": [3.401, 5.006], "ionisation_energy_eV": 5.817, "electron_affinity_eV": 4.702}, "values": {"electron_barrier_eV": 0.304, "hole_barrier_eV": 0.811, "work_function_of_slab_underside_eV": 4.652, "vacuum_level_change_on_adding_sheet_eV": 0.446, "rigid_work_of_separation_J_per_m2": 2.123, "spacing_between_outer_planes_A": 2.135}, "cells": [{"contact_thickness": "5 planes", "contact_strains": [0.013, -0.0059], "area_A2": 51.08, "weight": 0.5, "values": {"electron_barrier_eV": 0.305, "hole_barrier_eV": 0.81, "work_function_of_slab_underside_eV": 4.647, "vacuum_level_change_on_adding_sheet_eV": 0.452, "rigid_work_of_separation_J_per_m2": 2.121, "spacing_between_outer_planes_A": 2.137}, "largest_force_eV_per_A": 0.004, "structure_from_learned_potential": {"cell_A": [[0.0, 5.006, 0.0], [-10.203, 0.0, 0.0], [0.0, 0.0, 28.879]], "symbols": ["Ti", "Ti", "S", "S", "S", "S", "S", "S", "Ti", "Ti", "S", "S", "S", "S", "S", "S", "Ti", "Ti", "S", "S", "S", "S", "S", "S", "Cu", "Cu", "Cu", "Cu", "Cu", "Cu", "Cu", "Cu", "Cu", "Cu", "Cu", "Cu", "Cu", "Cu", "Cu", "Cu", "Cu", "Cu", "Cu", "Cu", "Cu", "Cu", "Cu", "Cu", "Cu", "Cu", "Cu", "Cu", "Cu", "Cu", "Cu", "Cu", "Cu", "Cu", "Cu", "Cu", "Cu", "Cu", "Cu", "Cu"], "positions_A": [[-8.091, 1.247, 20.391], [-6.381, 3.75, 17.684], [-8.057, 2.506, 16.279], [-6.385, 2.262, 21.879], [-8.056, 4.992, 16.281], [-6.382, 5.23, 21.876], [-8.106, 3.75, 19.438], [-6.382, 1.25, 18.655], [-4.673, 1.247, 20.391], [-2.981, 3.752, 17.615], [-4.704, 2.506, 16.28], [-2.974, 2.262, 21.873], [-4.704, 4.992, 16.282], [-2.971, 5.23, 21.87], [-4.656, 3.75, 19.438], [-2.972, 1.25, 18.606], [-1.28, 1.247, 20.37], [0.424, 3.751, 17.614], [-1.279, 2.488, 16.132], [0.408, 2.262, 21.873], [-1.279, 5.007, 16.133], [0.411, 5.23, 21.87], [-1.279, 3.751, 19.395], [0.412, 1.25, 18.606], [-7.656, 2.505, 14.057], [-5.098, 2.506, 14.058], [-2.552, 2.502, 14.092], [0.002, 2.502, 14.093], [-7.656, -0.001, 14.058], [-5.098, -0.0, 14.059], [-2.552, -0.002, 14.091], [0.002, -0.001, 14.092], [-8.928, 3.754, 12.314], [-6.377, 3.754, 12.314], [-3.826, 3.754, 12.314], [-1.275, 3.754, 12.314], [-8.928, 1.252, 12.314], [-6.377, 1.252, 12.314], [-3.826, 1.252, 12.314], [-1.275, 1.252, 12.314], [0.0, 0.0, 10.524], [-7.652, 0.0, 10.524], [-5.102, 0.0, 10.524], [-2.551, 0.0, 10.524], [0.0, 2.503, 10.524], [-7.652, 2.503, 10.524], [-5.102, 2.503, 10.524], [-2.551, 2.503, 10.524], [-1.275, 1.252, 8.727], [-8.928, 1.252, 8.727], [-6.377, 1.252, 8.727], [-3.826, 1.252, 8.727], [-1.275, 3.754, 8.727], [-8.928, 3.754, 8.727], [-6.377, 3.754, 8.727], [-3.826, 3.754, 8.727], [-2.551, 2.503, 7.0], [0.0, 2.503, 7.0], [-7.652, 2.503, 7.0], [-5.102, 2.503, 7.0], [-2.551, 0.0, 7.0], [0.0, 0.0, 7.0], [-7.652, 0.0, 7.0], [-5.102, 0.0, 7.0]]}, "structure_after_dft": {"cell_A": [[0.0, 5.006, 0.0], [-10.203, 0.0, 0.0], [0.0, 0.0, 28.879]], "symbols": ["Ti", "Ti", "S", "S", "S", "S", "S", "S", "Ti", "Ti", "S", "S", "S", "S", "S", "S", "Ti", "Ti", "S", "S", "S", "S", "S", "S", "Cu", "Cu", "Cu", "Cu", "Cu", "Cu", "Cu", "Cu", "Cu", "Cu", "Cu", "Cu", "Cu", "Cu", "Cu", "Cu", "Cu", "Cu", "Cu", "Cu", "Cu", "Cu", "Cu", "Cu", "Cu", "Cu", "Cu", "Cu", "Cu", "Cu", "Cu", "Cu", "Cu", "Cu", "Cu", "Cu", "Cu", "Cu", "Cu", "Cu"], "positions_A": [[-8.091, 1.248, 20.335], [-6.382, 3.753, 17.65], [-8.059, 2.516, 16.27], [-6.382, 2.266, 21.831], [-8.059, 4.989, 16.27], [-6.382, 5.234, 21.83], [-8.109, 3.751, 19.403], [-6.382, 1.249, 18.612], [-4.673, 1.248, 20.335], [-2.988, 3.753, 17.582], [-4.704, 2.516, 16.271], [-2.972, 2.267, 21.824], [-4.704, 4.989, 16.271], [-2.972, 5.234, 21.823], [-4.655, 3.751, 19.403], [-2.97, 1.249, 18.563], [-1.28, 1.248, 20.317], [0.428, 3.753, 17.581], [-1.28, 2.497, 16.121], [0.411, 2.267, 21.824], [-1.28, 5.008, 16.121], [0.412, 5.234, 21.824], [-1.28, 3.751, 19.359], [0.41, 1.249, 18.562], [-7.66, 2.502, 14.062], [-5.094, 2.502, 14.062], [-2.551, 2.502, 14.105], [-0.0, 2.502, 14.106], [-7.66, 0.001, 14.062], [-5.094, 0.001, 14.062], [-2.551, 0.0, 14.105], [-0.0, 0.0, 14.106], [-8.928, 3.754, 12.324], [-6.377, 3.754, 12.324], [-3.826, 3.754, 12.324], [-1.275, 3.754, 12.324], [-8.928, 1.252, 12.324], [-6.377, 1.252, 12.324], [-3.826, 1.252, 12.324], [-1.275, 1.252, 12.324], [0.0, 0.0, 10.536], [-7.652, 0.0, 10.536], [-5.102, 0.0, 10.536], [-2.551, 0.0, 10.536], [0.0, 2.503, 10.536], [-7.652, 2.503, 10.536], [-5.102, 2.503, 10.536], [-2.551, 2.503, 10.536], [-1.275, 1.252, 8.757], [-8.928, 1.252, 8.757], [-6.377, 1.252, 8.757], [-3.826, 1.252, 8.757], [-1.275, 3.754, 8.757], [-8.928, 3.754, 8.757], [-6.377, 3.754, 8.757], [-3.826, 3.754, 8.757], [-2.551, 2.503, 7.033], [0.0, 2.503, 7.033], [-7.652, 2.503, 7.033], [-5.102, 2.503, 7.033], [-2.551, 0.0, 7.033], [0.0, 0.0, 7.033], [-7.652, 0.0, 7.033], [-5.102, 0.0, 7.033]]}}, {"contact_thickness": "6 planes", "contact_strains": [0.013, -0.0059], "area_A2": 51.08, "weight": 0.5, "values": {"electron_barrier_eV": 0.303, "hole_barrier_eV": 0.812, "work_function_of_slab_underside_eV": 4.657, "vacuum_level_change_on_adding_sheet_eV": 0.44, "rigid_work_of_separation_J_per_m2": 2.125, "spacing_between_outer_planes_A": 2.133}, "largest_force_eV_per_A": 0.005, "structure_from_learned_potential": {"cell_A": [[0.0, 5.006, 0.0], [-10.203, 0.0, 0.0], [0.0, 0.0, 30.67]], "symbols": ["Ti", "Ti", "S", "S", "S", "S", "S", "S", "Ti", "Ti", "S", "S", "S", "S", "S", "S", "Ti", "Ti", "S", "S", "S", "S", "S", "S", "Cu", "Cu", "Cu", "Cu", "Cu", "Cu", "Cu", "Cu", "Cu", "Cu", "Cu", "Cu", "Cu", "Cu", "Cu", "Cu", "Cu", "Cu", "Cu", "Cu", "Cu", "Cu", "Cu", "Cu", "Cu", "Cu", "Cu", "Cu", "Cu", "Cu", "Cu", "Cu", "Cu", "Cu", "Cu", "Cu", "Cu", "Cu", "Cu", "Cu", "Cu", "Cu", "Cu", "Cu", "Cu", "Cu", "Cu", "Cu"], "positions_A": [[-16.587, 3.751, 22.158], [-14.883, 6.256, 19.403], [-16.586, 4.994, 17.921], [-14.899, 4.769, 23.659], [-16.585, 7.512, 17.922], [-14.897, 7.736, 23.66], [-16.586, 6.254, 21.183], [-14.894, 3.754, 20.395], [-13.195, 3.751, 22.18], [-11.484, 6.256, 19.474], [-13.161, 5.011, 18.067], [-11.488, 4.77, 23.664], [-13.159, 7.496, 18.07], [-11.486, 7.738, 23.67], [-13.209, 6.254, 21.228], [-11.485, 3.753, 20.444], [-9.776, 3.75, 22.18], [-8.085, 6.257, 19.403], [-9.808, 5.013, 18.069], [-8.078, 4.769, 23.658], [-9.808, 7.497, 18.072], [-8.073, 7.737, 23.661], [-9.76, 6.254, 21.228], [-8.077, 3.754, 20.395], [-7.654, 2.507, 15.878], [-5.101, 2.502, 15.879], [-2.555, 2.502, 15.846], [0.004, 2.499, 15.847], [-7.653, 0.004, 15.879], [-5.1, -0.001, 15.88], [-2.555, 0.002, 15.845], [0.004, -0.001, 15.845], [-8.928, 3.754, 14.099], [-6.377, 3.754, 14.099], [-3.826, 3.754, 14.099], [-1.275, 3.754, 14.099], [-8.928, 1.252, 14.099], [-6.377, 1.252, 14.099], [-3.826, 1.252, 14.099], [-1.275, 1.252, 14.099], [0.0, 0.0, 12.31], [-7.652, 0.0, 12.31], [-5.102, 0.0, 12.31], [-2.551, 0.0, 12.31], [0.0, 2.503, 12.31], [-7.652, 2.503, 12.31], [-5.102, 2.503, 12.31], [-2.551, 2.503, 12.31], [-1.275, 1.252, 10.526], [-8.928, 1.252, 10.526], [-6.377, 1.252, 10.526], [-3.826, 1.252, 10.526], [-1.275, 3.754, 10.526], [-8.928, 3.754, 10.526], [-6.377, 3.754, 10.526], [-3.826, 3.754, 10.526], [-2.551, 2.503, 8.73], [0.0, 2.503, 8.73], [-7.652, 2.503, 8.73], [-5.102, 2.503, 8.73], [-2.551, 0.0, 8.73], [0.0, 0.0, 8.73], [-7.652, 0.0, 8.73], [-5.102, 0.0, 8.73], [-3.826, 3.754, 7.0], [-1.275, 3.754, 7.0], [-8.928, 3.754, 7.0], [-6.377, 3.754, 7.0], [-3.826, 1.252, 7.0], [-1.275, 1.252, 7.0], [-8.928, 1.252, 7.0], [-6.377, 1.252, 7.0]]}, "structure_after_dft": {"cell_A": [[0.0, 5.006, 0.0], [-10.203, 0.0, 0.0], [0.0, 0.0, 30.67]], "symbols": ["Ti", "Ti", "S", "S", "S", "S", "S", "S", "Ti", "Ti", "S", "S", "S", "S", "S", "S", "Ti", "Ti", "S", "S", "S", "S", "S", "S", "Cu", "Cu", "Cu", "Cu", "Cu", "Cu", "Cu", "Cu", "Cu", "Cu", "Cu", "Cu", "Cu", "Cu", "Cu", "Cu", "Cu", "Cu", "Cu", "Cu", "Cu", "Cu", "Cu", "Cu", "Cu", "Cu", "Cu", "Cu", "Cu", "Cu", "Cu", "Cu", "Cu", "Cu", "Cu", "Cu", "Cu", "Cu", "Cu", "Cu", "Cu", "Cu", "Cu", "Cu", "Cu", "Cu", "Cu", "Cu"], "positions_A": [[-16.586, 3.752, 22.105], [-14.876, 6.256, 19.37], [-16.586, 5.0, 17.908], [-14.894, 4.771, 23.612], [-16.586, 7.513, 17.908], [-14.894, 7.738, 23.612], [-16.586, 6.256, 21.147], [-14.897, 3.753, 20.35], [-13.193, 3.752, 22.122], [-11.484, 6.256, 19.433], [-13.165, 5.019, 18.055], [-11.485, 4.771, 23.617], [-13.165, 7.494, 18.055], [-11.484, 7.739, 23.617], [-13.21, 6.256, 21.19], [-11.485, 3.753, 20.397], [-9.776, 3.752, 22.122], [-8.093, 6.256, 19.37], [-9.804, 5.019, 18.057], [-8.076, 4.771, 23.612], [-9.804, 7.494, 18.057], [-8.075, 7.738, 23.612], [-9.76, 6.256, 21.191], [-8.072, 3.753, 20.351], [-7.657, 2.504, 15.898], [-5.098, 2.504, 15.899], [-2.557, 2.505, 15.848], [0.005, 2.505, 15.848], [-7.657, -0.001, 15.898], [-5.098, -0.001, 15.9], [-2.557, -0.003, 15.848], [0.005, -0.003, 15.848], [-8.928, 3.754, 14.107], [-6.377, 3.754, 14.107], [-3.826, 3.754, 14.107], [-1.275, 3.754, 14.107], [-8.928, 1.252, 14.107], [-6.377, 1.252, 14.107], [-3.826, 1.252, 14.107], [-1.275, 1.252, 14.107], [0.0, 0.0, 12.318], [-7.652, 0.0, 12.318], [-5.102, 0.0, 12.318], [-2.551, 0.0, 12.318], [0.0, 2.503, 12.318], [-7.652, 2.503, 12.318], [-5.102, 2.503, 12.318], [-2.551, 2.503, 12.318], [-1.275, 1.252, 10.542], [-8.928, 1.252, 10.542], [-6.377, 1.252, 10.542], [-3.826, 1.252, 10.542], [-1.275, 3.754, 10.542], [-8.928, 3.754, 10.542], [-6.377, 3.754, 10.542], [-3.826, 3.754, 10.542], [-2.551, 2.503, 8.758], [0.0, 2.503, 8.758], [-7.652, 2.503, 8.758], [-5.102, 2.503, 8.758], [-2.551, 0.0, 8.758], [0.0, 0.0, 8.758], [-7.652, 0.0, 8.758], [-5.102, 0.0, 8.758], [-3.826, 3.754, 7.029], [-1.275, 3.754, 7.029], [-8.928, 3.754, 7.029], [-6.377, 3.754, 7.029], [-3.826, 1.252, 7.029], [-1.275, 1.252, 7.029], [-8.928, 1.252, 7.029], [-6.377, 1.252, 7.029]]}}], "notes_on_the_results": {"notes": ["in the slab's own method the sheet's conduction edge lies at −0.07 eV from the Fermi level, so with 0.1 eV of smearing electrons enter that band and hold the Fermi level there; the electron barrier uses HSE06's edge with its spin–orbit shift, which lies at +0.37 eV from that one", "a bond in the sheet has changed by over 10%, so the barriers only say where the free sheet's edges would lie"]}, "run_times": ["starting structure from the learned potential PET-MAD, 2 runs (64 to 72 atoms): 65 to 73 s each on 16 vCPUs (AMD EPYC).", "r²SCAN+rVV10 relaxation in our DFT code, 2 runs (64 to 72 atoms): 463 to 565 s each on 16 vCPUs (AMD EPYC, Intel Xeon).", "r²SCAN+rVV10 single point in our DFT code (64 atoms): 291 s on 16 vCPUs (Intel Xeon).", "r²SCAN+rVV10 single points on the whole and its two parts in our DFT code, 2 runs (64 to 72 atoms): 230 to 272 s each on 16 vCPUs (Intel Xeon).", "r²SCAN+rVV10 single point in our DFT code (72 atoms): 119 s on 60 vCPUs (AMD EPYC)."]}